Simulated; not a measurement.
{"formula": "Cs4AgAuAs2", "space_group": "C2/m", "property": "effective masses", "method": {"name": "r²SCAN+rVV10 without spin–orbit coupling or phonons, as the bare bands' conductivity masses, averaged over each edge's carriers at 300 K", "program": "The DFT code and BoltzTraP2 26.3.1", "known_error": "In our tests against HSE06 with spin–orbit coupling, r²SCAN's mean masses were 8% off for the electrons of 12 semiconductors and 13% off for the holes of nine, which were mostly too light."}, "notes": ["A carrier's mass is the harmonic mean over directions.", "The distance to the next band is the least at one k-point, among the states within 0.1 eV of the edge.", "Spin–orbit coupling on its heavy atoms can change the masses markedly.", "Coordinates of k are in the reciprocal axes of the conventional cell."], "caution": "The crystal's structure or ground state is in some doubt; see the notes after the results.", "values": {"electron_mass_mₑ": 0.39, "electron_masses_by_direction_mₑ": {"at 6° from [101]": 0.34, "at 19° from [10−1]": 0.36, "along b": 0.53}, "electron_density_of_states_mass_mₑ": 0.64, "effective_density_of_conduction_states_at_300_K_per_cm3": 1.3e+19, "conduction_bottom_at": "zone-boundary point k = (0.5, 0.5, 0)", "distance_to_the_next_conduction_band_eV": 0.45, "hole_mass_mₑ": 1.5, "hole_masses_by_direction_mₑ": {"along b": 0.87, "at 14° from the normal to the ab plane": 2.0, "at 14° from a": 3.2}, "hole_density_of_states_mass_mₑ": 1.5, "effective_density_of_valence_states_at_300_K_per_cm3": 4.6e+19, "valence_top_at": "Γ", "distance_to_the_next_valence_band_eV": 0.56}, "structure": {"cell": {"a": 7.983, "b": 11.017, "c": 6.422, "beta": 90.19}, "sites": [["Cs", "8j", 0.1493, 0.329, 0.7481], ["Ag", "2a", 0, 0, 0], ["Au", "2c", 0, 0, 0.5], ["As", "4i", 0.2428, 0, 0.748]], "relaxed_in": "r²SCAN+rVV10", "starting_structure": "a calculated one from the Open Quantum Materials Database"}, "ground_state": {"method": "r²SCAN+rVV10", "program": "dft", "energy_above_hull_meV_per_atom": 0, "magnetic_order": "none"}, "notes_on_the_results": {"notes": ["The remaining notes are on the crystal's structure and ground state.", "At its size, the gap in r²SCAN+rVV10 is typically 20 to 40% too narrow, by our tests, and can be under half the real one."]}, "run_times": {"this_property": ["r²SCAN+rVV10 single point with band energies, 6 runs (8 atoms, 36 k-points): from 6 s (bands at 186 k-points) to 24 s (bands at 320 k-points) on 16 vCPUs, summing to 78 s.", "BoltzTraP2, band interpolation and Boltzmann transport (8 atoms, 3 bands, 744 irreducible k-points): 25 s on 4 vCPUs (AMD EPYC).", "Together these used 22 vCPU-minutes."]}}